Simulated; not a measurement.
{"formula": "RbInF4·2H2O", "space_group": "C2/c", "property": "spin–orbit splittings at the band edges", "method": {"name": "r²SCAN with spin–orbit coupling", "program": "dft", "known_error": "In our tests on 11 semiconductors with no atom heavier than tellurium, r²SCAN's split-off energies were typically 5% under the measured ones (in Carrier and Wei, arXiv:cond-mat/0403409), while its gaps are usually too narrow, and its spin splittings have had only one test against measurement (Sakano et al., arXiv:1205.3005)."}, "notes": ["The bands, and so the gap, were made self-consistent with spin–orbit coupling, with no atom moved.", "The crystal has an inversion, which with time reversal keeps every level twofold, so no band's spins are split.", "Coordinates of k are in the reciprocal axes of the conventional cell.", "The remaining notes are on the crystal's structure and ground state.", "The gap in r²SCAN is typically 20 to 30% too narrow, by our tests."], "values": {"r²SCAN_gap_without_the_coupling_eV": 5.84, "r²SCAN_gap_with_the_coupling_eV": 5.84, "valence_top_at": "zone-boundary point k = (1, 0, 0)", "conduction_bottom_at": "Γ", "valence_spin_splitting_meV": 0, "valence_spin_splitting_coefficient_α_eV_Å": 0, "conduction_spin_splitting_meV": 0, "conduction_spin_splitting_coefficient_α_eV_Å": 0}, "structure": {"cell": {"a": 12.297, "b": 6.473, "c": 9.249, "beta": 125.4}, "sites": [["Rb", "4e", 0, 0.2177, 0.25], ["In", "4c", 0.25, 0.25, 0], ["O", "8f", 0.1255, 0.3742, 0.7323], ["H", "8f", 0.0473, 0.2857, 0.6472], ["H", "8f", 0.1738, 0.4078, 0.6779], ["F", "8f", 0.0792, 0.1581, 0.977], ["F", "8f", 0.2404, 0.4588, 0.5863]], "relaxed_in": "r²SCAN", "starting_structure": "a calculated one from the Open Quantum Materials Database"}, "ground_state": {"method": "r²SCAN", "program": "dft", "energy_above_hull_meV_per_atom": 0, "magnetic_order": "none"}, "notes_on_the_results": {"notes": ["Without the coupling, neither edge is a threefold level that lies clear of the other bands, so no split-off energy is given."]}, "run_times": {"this_property": ["r²SCAN+SOC single point with band energies (24 atoms, 36 k-points, with a search for the band edges over many further k-points): 7 s on 16 vCPUs (AMD EPYC)."]}}